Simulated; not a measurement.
{"formula": "Ti2MnSi3", "space_group": "P6_3/mmc", "property": "magnetic moments under pressure", "method": {"name": "r²SCAN, from cells of slightly less and more volume with the shape and atoms relaxed, at 0 K", "program": "dft", "known_error": "In our tests of r²SCAN on three strongly magnetic metals, the net moment's fall with pressure was within 12% of the measured one in two of them, but three times too small in YFe₂, and in 29 crystals whose d ln m/d ln V was 1 or more, another meta-GGA found no magnetic order in half, and typically differed by a factor of two in the rest."}, "notes": ["The remaining notes are on the crystal's structure and ground state.", "r²SCAN can give a metal moments that are too large, or that the real one lacks, and can choose the wrong order."], "caution": "The crystal's structure or ground state is in some doubt; see the notes after the results.", "values": {"log_moment_slope_with_log_volume": 5.94, "hydrostatic_bulk_modulus_GPa": 166}, "structure": {"cell": {"a": 4.887, "c": 7.577}, "sites": [["Ti", "4f", "1/3", "2/3", 0.0622], ["Mn", "2a", 0, 0, 0], ["Si", "6h", 0.8313, 0.6626, 0.25]], "relaxed_in": "r²SCAN", "starting_structure": "a calculated one from the Open Quantum Materials Database"}, "ground_state": {"method": "r²SCAN", "program": "dft", "energy_above_hull_meV_per_atom": 88, "magnetic_order": "antiferromagnetic"}, "notes_on_the_results": {"notes": ["With 2% less and more volume (steps of 0.02 in ln V), and the shape and atoms relaxed, in the same magnetic order, the pressure changes by +3.51 and −3.15 GPa, which is a bulk modulus of 166 GPa. Each 1% of volume changes a by 0.34% and c by 0.31%.", "The integral of the spin density's size, which is 0.33 μB per atom, changes by −11.89% when squeezed and by +11.87% when stretched, so d ln m/d ln V is 5.94.", "The remaining notes are on the crystal's structure and ground state.", "A non-collinear magnetic order, of which none was calculated, is likely to be lower."]}, "run_times": {"this_property": ["r²SCAN relaxation in a fixed cell, 6 runs (24 atoms, 280 k-points, spin-polarised): from 49 s (2 steps) to 1.9 min (4 steps) on 16 vCPUs (Intel Xeon), summing to 7.6 min."]}}